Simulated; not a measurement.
{"formula": "Zr2RhAu6", "space_group": "C2/m", "property": "electric field gradients and quadrupole couplings", "method": {"name": "r²SCAN", "program": "dft", "known_error": "These runs use's own PAW data, which differ from the ground state's."}, "notes": ["The gradients are for atoms at rest. Vzz is the tensor's principal value of largest size. A coupling is the size of eQVzz/h, for the isotope's tabulated quadrupole moment Q (Stone, IAEA, INDC(NDS)-0833, 2021). A site's number counts its element's sites in the structure's order.", "Spin–orbit coupling is left out, which can move the gradients at and beside Au. In our tests it moved some heavy elements' by next to nothing, and Bi's in Bi₂Se₃ by over half."], "caution": "Some of these results are doubtful; see the notes after them.", "values": {"sites": {"Zr": {"Vzz_1e21_V_per_m2": -1.87, "asymmetry": 0.03, "isotope": "91Zr", "quadrupole_coupling_size_MHz": 7.98, "highest_NQR_line_MHz": 2.39}, "Rh": {"Vzz_1e21_V_per_m2": -11.4, "asymmetry": 0.48}, "Au1": {"Vzz_1e21_V_per_m2": -10.5, "asymmetry": 0.1, "Vzz_axis": "towards a neighbouring Au", "isotope": "197Au", "quadrupole_coupling_size_MHz": 138, "highest_NQR_line_MHz": 69.4}, "Au2": {"Vzz_1e21_V_per_m2": -7.62, "asymmetry": 0.57, "Vzz_axis": "towards a neighbouring Zr", "isotope": "197Au", "quadrupole_coupling_size_MHz": 101, "highest_NQR_line_MHz": 53.0}, "Au3": {"Vzz_1e21_V_per_m2": 4.97, "asymmetry": 0.84, "Vzz_axis": "at 44° to its shortest bond (to Au)", "isotope": "197Au", "quadrupole_coupling_size_MHz": 65.8, "highest_NQR_line_MHz": 36.5}}}, "structure": {"cell": {"a": 13.254, "b": 3.809, "c": 6.911, "beta": 113.22}, "sites": [["Zr", "4i", 0.4425, 0, 0.694], ["Rh", "2a", 0, 0, 0], ["Au", "4i", 0.1037, 0, 0.666], ["Au", "4i", 0.2256, 0, 0.3345], ["Au", "4i", 0.3373, 0, -0.0014]], "relaxed_in": "r²SCAN", "starting_structure": "a calculated one from the Alexandria database"}, "ground_state": {"method": "r²SCAN", "program": "dft", "energy_above_hull_meV_per_atom": 58, "magnetic_order": "none"}, "notes_on_the_results": {"notes": ["By Löwdin's projections in the DFT code, Au1's d orbitals hold 9.63 electrons, and dxy + dx²−y² − (dxz + dyz)/2 − dz² is −0.01, with z along the axis of Vzz; Au2's d orbitals hold 9.63 electrons, and dxy + dx²−y² − (dxz + dyz)/2 − dz² is +0.03, with z along the axis of Vzz; Au3's d orbitals hold 9.66 electrons, and dxy + dx²−y² − (dxz + dyz)/2 − dz² is +0.03, with z along the axis of Vzz. These counts move charge from anions to cations, so they compare only between sites with like neighbours, and to about 0.03 electron. A positive imbalance makes Vzz more positive, but uneven p orbitals, which aren't counted, often outweigh it.", "The gradient at Au1, Au2 and Au3 is less sure than the known error says. Those of linear gold(I) were 11 to 38% too small, and those of square-planar gold(III) up to 1.9 mm/s off, most of all where the measured one is near zero.", "At Zr and Rh, a coarser mesh of k-points may change the gradient by up to a quarter, or by 0.04 × 10²¹ V/m² where it is small.", "Where the asymmetry is near 1, Vzz's sign and axis say little."]}, "run_times": {"this_property": ["r²SCAN single point with electric field gradients (9 atoms, 2,916 k-points): 81 s on 16 vCPUs (Intel Xeon).", "r²SCAN single point with electric field gradients on a coarser k-mesh as a check (9 atoms, 1,323 k-points): 43 s on 16 vCPUs (Intel Xeon).", "r²SCAN single point (9 atoms, 560 k-points): 18 s on 16 vCPUs (AMD EPYC).", "Together these used 38 vCPU-minutes."]}}